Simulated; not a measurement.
{"formula": "Al2Mo3O12", "space_group": "Pbcn", "property": "point defect", "of": {"defect": "Nb on Mo's site", "site": ["Mo", "8d", 0.1452, 0.1019, 0.3799]}, "method": {"name": "r²SCAN supercell at one k-point, searched from several starting structures in PBEsol, relaxed in VASP, given its energies by single points in our DFT code, corrected for its size, and set against HSE06's band edges", "program": "VASP 6.6.1 for the supercells' structures, with our DFT code for their energies, our DFT code for the band edges and the permittivity, and pydefect 0.10.1 for the correction", "known_error": "Twenty-four acceptors' levels were 0.26 eV from measured ones on average, and mostly too deep, and localised holes were up to 0.8 eV too deep; formation energies were 0.5 eV off for Schottky and Frenkel pairs, nearly all in halides, and a like calculation of neutral oxygen vacancies was 0.8 eV off. All those tests but the oxygen vacancies' had VASP's energies for the supercells, and not our DFT code's. The cells weren't relaxed again in our DFT code, which would usually change the energies only slightly. A capture's relaxation and emission peak are more sensitive to that."}, "notes": ["Where Nb has a partly filled d or f shell, its levels are less sure, since r²SCAN misplaces such a shell.", "Its structure at a charge of +1 isn't described here, and may differ by bonds that are broken or made. Only the nearest neighbours are listed, so longer bonds may be left out. In such a compound of Mo, HSE06's gap may be too wide as well as too narrow, and the levels' depths err with it. The edges' error also passes into the formation energies of charged states, and of those with a shallow or localised carrier.", "The remaining notes are on the crystal's structure and ground state.", "In a wide-gap oxide of Ti, V, Nb, Ta, Mo or W, the gap in r²SCAN is typically 0 to 15% below the measured edge of absorption, by our tests."], "caution": "Some of these results are doubtful; see the notes after them.", "values": {"host_band_gap_eV": 5.28, "stable_charges": null, "transition_levels": [{"charges": "+2/+1", "above_valence_band_eV": null, "below_conduction_band_eV": null}, {"charges": "+1/0", "above_valence_band_eV": null, "below_conduction_band_eV": null}, {"charges": "0/-1", "above_valence_band_eV": 1.87, "below_conduction_band_eV": 3.41, "kind": "hole localised at the defect"}], "formation_energy_with_fermi_level_at_valence_band_top_eV": {"+2": null, "+1": null, "0": 2.41, "-1": 4.28}, "formation_energy_with_fermi_level_in_mid_gap_eV": 1.64, "growth_for_these_energies": {"favours_the_defect": "most", "chemical_potentials_from_elements_at_0_K_eV": {"Nb": -7.4, "Mo": -5.05}, "in_equilibrium_with": ["O₂ gas at 1000 K and 1 bar", "solid AlNbO₄ from the Materials Project", "solid Nb₁₂MoO₃₃ (structure by analogy)"]}, "unpaired_electrons": {"+2": 1, "+1": 0, "0": 1, "-1": 0}, "capture_of_a_carrier": {"charge_before": 0, "captures": "electron", "zero_phonon_line_eV": 3.41, "relaxation_energy_eV": 0.91, "mean_phonon_energy_meV": 77, "huang_rhys_factor": 11.8, "classical_barrier_to_nonradiative_capture_eV": 1.72, "emission_peak_if_radiative_eV": 2.5, "emission_width_at_300_K_eV": 0.66}}, "structure": {"cell": {"a": 12.541, "b": 9.048, "c": 9.13}, "sites": [["Al", "8d", 0.1195, 0.2502, 0.0356], ["Mo", "4c", 0, 0.5242, 0.25], ["Mo", "8d", 0.1452, 0.1019, 0.3799], ["O", "8d", 0.0208, 0.1796, 0.4239], ["O", "8d", 0.0628, 0.3652, 0.8825], ["O", "8d", 0.0965, 0.4102, 0.1667], ["O", "8d", 0.1401, 0.0906, 0.9069], ["O", "8d", 0.1722, 0.1365, 0.1935], ["O", "8d", 0.2439, 0.1802, 0.4929]], "relaxed_in": "r²SCAN", "starting_structure": "a calculated one from the Materials Project"}, "ground_state": {"method": "r²SCAN", "program": "our DFT code", "energy_above_hull_meV_per_atom": 0, "magnetic_order": "none"}, "notes_on_the_results": {"notes": ["Charges from +3 to −1 were calculated, in a supercell of 68 atoms whose images lie 9.0 Å apart. There, at one mean-value k-point, away from Γ, VASP relaxed 18 defect structures with PBEsol, and then, with r²SCAN, the best at each charge that the defect held. A relaxation stops, often at its first step in the second functional, once it is predicted to gain under 4 meV more in the first or 8 meV in the second, and that gain is counted. One that runs out of steps may have up to 50 meV left. The size correction (after Kumagai and Oba) uses a static permittivity of 6.3 to 6.7 by axis. Of two sites it is on the one that is lowest at a charge of −1, by 0.03 eV in PBEsol. Its other charges were started only there, and on another site its levels may differ.", "Aligned by the mean electrostatic potential, HSE06's valence-band top lies 0.72 eV below r²SCAN's, and its conduction-band bottom 0.35 eV above r²SCAN's, whose gap is 4.21 eV with the supercell's settings. Unless it is said below, a deep level stays put while those edges move, so its depth changes by that edge's shift.", "The formation energies and levels are from single points in our DFT code with r²SCAN, at the same k-point, on the structures that VASP relaxed: the perfect cell's and the defect's at charges of +3, +2, +1, 0 and −1, and also as the trapped hole distorts it. The elements' energies are our DFT code's too, as the chemical potentials are. The structures, the spins, the orbitals that decide which states count and the relaxation that follows a capture are VASP's. So are r²SCAN's own gap and band edges above, and the energy by which the perfect crystal traps a carrier, which therefore compares only roughly with the energies here.", "At the level (0/−1) the hole is localised on a single O (one with 1 Al and 1 Nb neighbours). Its energy is taken from the orbital that it empties, in the distorted cell with that orbital filled, since r²SCAN would spread it out, and moves with the valence-band top from r²SCAN to HSE06.", "At a charge of −1, it has 4 O at 1.86 Å, where Mo had 4 O at 1.76 Å. At a charge of +2, with one unpaired electron and 88% of the atoms' spin on two O, it has 5 O at 1.78 to 2.14 Å, where Mo had 4 O at 1.76 Å, and lies 1.1 Å off the site, and one O atom has moved 1.4 Å off its site. At a charge of 0 the defect has the localised hole. 65% of its orbital is on one O, with 16% on another O nearby. The first O's bond to Al, of 1.79 Å, lengthens by 0.08 Å, and its bond to Nb, of 1.86 Å, lengthens by 0.09 Å.", "At a charge of 0 the defect can capture an electron from the conduction-band bottom, which frees 3.41 eV. The atoms then move, by 1.8 amu^½ Å in mass-weighted distance, and give 0.91 eV to phonons, so the emission peaks at 2.50 eV. Of that relaxation, 0.31 eV is the correction for the cell's size, mostly for the ions' polarisation beyond it. The motion and its forces are only those within the cell. By the forces that set off that motion, the phonons' mean energy is 77 meV, and so the Huang–Rhys factor is 12. That makes the band 0.63 eV wide at half its height in the cold, and 0.66 eV at 300 K. The two states' parabolas cross 1.7 eV up, which is the classical barrier to capture without light. Any error in HSE06's gap passes into these energies. Stiff modes rule the phonons' mean energy, so the Huang–Rhys factor is a lower bound. The electron is taken from its band's edge, though by this method it first traps itself in this crystal, by 0.88 eV, which would lower the zero-phonon line by as much. In our tests in GaN, this method's emission peaks were 0.15 to 0.9 eV too low.", "The closed shell at a charge of +1 came out unstable beside a stable open one, from whose structure it wasn't started. So a lower form or spin of it may have been missed, and its energy and levels aren't settled. By this method a hole also traps itself in the perfect crystal, by 0.45 eV, so no more than the rest of its depth binds it to the defect.", "These numbers aren't settled, and are only for information. The charges that came out stable are +2, 0 and −1. With the Fermi level at the valence-band top, the formation energy came out at 1.94 eV at a charge of +1.", "O₂ is taken as no richer than at 1000 K and 1 bar, and all else is at 0 K. With the Fermi level less than 1.00 eV below the conduction-band bottom its energy is below zero, so it would form until it had pushed the Fermi level back.", "At one or more charges, the potentials at the distant atoms, on which the correction for the supercell's size is aligned, disagree among themselves. So that correction is unusually uncertain there, and the values that it's likeliest to spoil aren't given."]}, "run_times": {"this_property": ["Our DFT code, r²SCAN single point, 8 runs (68 atoms): from 17 s (1 k-point, charged cell) to 73 s (1 k-point, spin-polarised, charged cell) on 4 vCPUs (Intel Xeon), summing to 4.2 min.", "Our DFT code, HSE06 single point with band energies (68 atoms, 4 k-points, bands at 2 k-points): 4.0 min on 32 vCPUs (AMD EPYC).", "Our DFT code, r²SCAN single point with band energies (68 atoms, 24 k-points, bands at 4 k-points): 24 s on 16 vCPUs (AMD EPYC).", "Our DFT code, r²SCAN single point with band energies (68 atoms, 24 k-points, bands at 11 k-points): 4.4 min on 4 vCPUs (Intel Xeon).", "Our DFT code, r²SCAN DFPT Γ-point phonons, permittivity and Born charges with their ground state (68 atoms, 8 k-points, further k-points of its own for the field's response): 5.5 min on 16 vCPUs (AMD EPYC).", "pydefect, finite-size charge corrections, 28 runs: 2 to 7 s each on 4 vCPUs, summing to 84 s.", "Its runs, timed or not, include those on the perfect crystal, and any on an element, but not those behind its hull of competing phases."]}}